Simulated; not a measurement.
{"material": "amorphous SiO₂/largely crystalline HfO₂ with an oxide layer of 75% C and 25% Al", "family": "dipole layers between amorphous silica and largely crystalline hafnia", "design": {"dopant": "C", "codopant": "Al", "share": 25}, "added_cations_1e14_per_cm2": {"Al": 1.81, "C": 5.44}, "method": "Learned potentials made this structure. NEP89 quenched the two films, and PET-MAD relaxed them, and then, with every mass set to 25 u, melted the middle of the stack at 5000 K, held it at 3200 K for 4.5 ps, cooled it to 1400 K in 9 ps and then to 100 K, and relaxed it. r²SCAN at 500 eV (PAW, Γ point, dipole correction) then relaxed it for up to 12 steps, towards 0.12 eV/Å. Atoms tagged 0 stayed where the potentials put them, and those tagged 2 moved as one body. The undoped stacks' and crystalline oxides' values were calculated beforehand in the DFT code, with the same PAW files. A threshold shift is the vacuum step of a blank, which is the same stack with a layer of HfO₂, less this stack's. In trials with C alone, no chain of bonds joined the silica to the hafnia in 12 of 16 cells. The shift of such a cell is that of two separate faces with the oxide between them, and not of a bonded gate stack. About half of the carbon was free CO₂.", "check_against_measurements": "This method missed its check: for six elements, differences between mean shifts were 0.32 V off, where 0.25 was allowed and predicting no change gives 0.44. That supports a large change's direction, and not its size. The other quantities are unchecked. Measured with Al alone, in other stacks: +40 mV for each 10¹⁴/cm² (Suarez-Segovia et al., IEEE Electron Device Letters), and +0.12 V for 0.56 nm of its oxide (Zheng et al., IEEE Transactions on Electron Devices, 2022). No measured shift was compared for C.", "limits": "There is no silicon channel, gate metal or fixed charge, and the layer was put at the interface by hand. The potentials have no explicit long-range electrostatics. PET-MAD's energies favour large dipoles more than r²SCAN's do, so it probably exaggerates differences between layers. The slab's free faces can set its gap. The melt's height is fixed by an assumed volume for each oxide, which the added thickness mostly repeats.", "note": "This is one small glass. Its step scatters from glass to glass by 0.6 to 1.2 V, depending on the layer, so only the mean of many is a prediction. A state's shares are as the DFT code divides it among the atoms, and another division would give other shares.", "zero_of_the_shifts": "The blank only adds HfO₂ to HfO₂, which should shift nothing, yet its vacuum step lies 0.26 ± 0.05 V from that of the stack with no layer, for an unknown cause. So the zero of these shifts is unsure by about that much, and those from the blank were mostly more negative than the measured ones.", "threshold_shift_of_all_cells_V": {"mean": -0.354, "standard_error": 0.119, "cells": 121, "mean_from_the_stack_with_no_layer": -0.088}, "r2SCAN": {"vacuum_step_hafnia_less_silica_eV": -2.647, "slab_gap_eV": 3.162, "highest_filled_state_shares": {"Si": 0.03, "O": 0.96, "Hf": 0.0, "C": 0.0, "Al": 0.01}, "lowest_empty_state_shares": {"Si": 0.0, "O": 0.39, "Hf": 0.6, "C": 0.01, "Al": 0.0}, "threshold_shift_V": 1.228, "largest_force_left_eV_per_angstrom": 0.346, "dopants": {"Al": {"effective_coordination_number": 4.0, "oxygen_bond_angstrom": 1.769, "share_of_its_oxygens_on_Si": 0.56, "share_of_its_oxygens_on_Hf": 0.11}, "C": {"effective_coordination_number": 2.61, "oxygen_bond_angstrom": 1.239, "share_of_its_oxygens_on_Si": 0.0, "share_of_its_oxygens_on_Hf": 0.62}}, "Si_O_Si_bridges": 45, "oxygens_on_one_Si": 6, "O_O_bonds": 0}, "structure_from_the_learned_potentials": {"cell_angstrom": [10.5, 10.5, 30.0], "elements": "Si O O Si Si Si Si O O Si Si O Si O O O O O O Si O O Si O O O O Si O Si O Si O O O O O O Si O O O Si O Si O Si Si O Si O Si Si O O Si O O O O O O O Si O Si O O O O O O O O O Hf Hf Hf O O O Hf O Hf O Hf O Hf Hf Hf O O O Hf O O Hf Hf O O Hf Hf O O O Hf O O Hf O O Hf O O O O O Hf Hf O O Hf O O Hf O O Hf Hf O O O O O O O O O O O Hf O O O O C O C O O O O Al Al O O O O O O O C C O O C C", "tags": "00011000001101010111011001100101111101110100111110001101111001001010101012121222221222212211211211212121112211121121212211221222211121121121112211111111111111111111111", "positions_angstrom": [[0.76, 0.581, 5.97], [4.452, 4.374, 8.136], [8.65, 3.185, 6.859], [3.655, 3.715, 12.346], [9.895, 5.313, 10.341], [4.683, 7.5, 6.67], [5.706, 1.906, 6.063], [0.191, 9.733, 6.677], [2.17, 0.05, 5.318], [8.631, 1.666, 6.27], [6.151, 7.292, 10.651], [4.546, 7.573, 10.395], [9.533, 9.768, 7.82], [8.699, 5.414, 11.422], [4.379, 6.017, 6.057], [0.599, 2.355, 12.829], [1.183, 1.844, 6.896], [2.409, 10.344, 11.733], [4.986, 10.453, 11.812], [7.683, 1.62, 12.862], [5.341, 3.475, 5.798], [5.905, 10.334, 9.376], [8.5, 4.63, 12.848], [3.704, 10.429, 7.573], [3.813, 7.754, 8.026], [9.19, 0.019, 16.595], [10.266, 6.849, 9.878], [9.352, 4.511, 7.463], [2.787, 3.875, 6.159], [0.756, 3.964, 12.616], [4.206, 8.718, 5.679], [0.035, 1.424, 14.019], [10.27, 9.571, 9.252], [7.484, 5.247, 13.899], [8.956, 1.176, 13.799], [0.59, 4.5, 11.094], [7.197, 1.58, 5.52], [7.472, 0.722, 11.508], [3.237, 4.351, 9.267], [6.13, 6.272, 11.842], [8.646, 0.603, 7.513], [3.774, 4.01, 10.737], [1.56, 3.396, 7.107], [2.054, 3.38, 8.652], [3.263, 7.349, 9.458], [2.274, 4.328, 12.999], [0.407, 8.336, 10.103], [3.678, 0.808, 11.428], [2.002, 8.282, 9.817], [7.62, 7.162, 7.818], [9.89, 1.242, 5.277], [4.726, 0.668, 8.603], [6.336, 10.191, 10.956], [3.554, 2.092, 12.381], [8.622, 8.436, 7.815], [1.402, 9.446, 12.581], [6.854, 8.686, 11.131], [3.796, 1.218, 9.837], [4.826, 4.289, 13.228], [9.582, 4.357, 9.059], [0.354, 4.46, 6.828], [0.256, 8.809, 11.643], [4.675, 0.869, 5.343], [4.265, 4.461, 6.512], [0.661, 10.417, 13.736], [3.661, 10.243, 5.948], [2.655, 5.856, 9.377], [8.454, 5.859, 7.234], [10.035, 4.598, 13.5], [5.608, 1.663, 7.68], [6.997, 6.84, 9.303], [6.298, 7.531, 6.931], [5.382, 8.54, 21.134], [6.615, 1.537, 24.721], [0.988, 6.904, 19.675], [5.177, 1.536, 23.195], [5.416, 4.038, 17.513], [10.432, 5.031, 23.191], [6.289, 10.285, 22.908], [9.06, 5.03, 24.659], [3.763, 6.791, 22.715], [10.427, 1.535, 23.192], [7.372, 0.892, 19.839], [5.174, 8.537, 23.201], [3.761, 10.289, 22.712], [7.762, 10.284, 24.293], [9.021, 3.276, 22.708], [9.672, 6.86, 20.496], [7.765, 6.783, 24.293], [7.766, 3.28, 24.291], [7.87, 5.634, 20.356], [3.916, 7.7, 16.298], [3.804, 8.541, 24.673], [5.966, 6.72, 20.393], [10.305, 4.992, 21.082], [9.015, 6.786, 22.708], [0.416, 0.849, 17.346], [3.364, 9.53, 17.099], [1.363, 8.536, 24.72], [2.353, 4.601, 20.603], [2.512, 6.786, 24.297], [4.339, 10.088, 20.487], [6.298, 3.284, 22.9], [10.316, 1.424, 21.094], [5.151, 5.001, 21.097], [3.92, 3.228, 20.545], [1.049, 3.283, 22.9], [6.621, 5.032, 24.721], [1.221, 10.5, 20.293], [4.906, 1.475, 21.026], [0.404, 2.497, 18.554], [2.514, 3.283, 24.294], [7.915, 8.202, 20.266], [10.335, 8.756, 21.125], [1.041, 6.785, 22.907], [4.2, 6.83, 19.483], [1.039, 10.286, 22.906], [2.644, 6.654, 20.629], [2.51, 10.287, 24.297], [9.056, 8.536, 24.663], [5.743, 2.792, 16.139], [8.671, 10.028, 20.554], [3.805, 1.536, 24.669], [3.77, 3.282, 22.712], [0.673, 3.208, 20.349], [6.29, 6.786, 22.909], [1.368, 5.033, 24.72], [10.426, 8.536, 23.193], [5.181, 5.033, 23.196], [5.062, 6.825, 14.597], [3.946, 3.487, 18.596], [2.082, 0.193, 18.468], [9.012, 10.286, 22.706], [6.611, 5.466, 18.619], [6.884, 0.87, 17.691], [6.616, 8.535, 24.723], [10.045, 10.298, 19.098], [1.419, 9.639, 16.367], [1.363, 1.539, 24.721], [2.28, 1.873, 20.607], [6.082, 0.91, 15.692], [1.808, 8.348, 13.691], [3.809, 5.034, 24.665], [9.055, 1.53, 24.666], [4.622, 9.783, 18.611], [7.779, 5.088, 19.16], [7.435, 9.743, 15.514], [8.709, 6.881, 17.178], [8.01, 3.132, 12.409], [1.843, 4.933, 15.945], [4.794, 5.678, 16.48], [8.65, 4.469, 18.597], [5.864, 5.648, 13.409], [0.72, 8.921, 14.956], [0.454, 1.768, 15.538], [9.432, 8.84, 15.153], [0.667, 6.908, 15.688], [9.324, 7.213, 18.118], [4.298, 0.146, 15.871], [8.094, 6.546, 16.273], [2.599, 9.04, 20.653], [8.679, 9.714, 15.743], [6.908, 1.514, 18.773], [6.43, 1.398, 13.84], [6.512, 2.717, 18.894], [4.602, 6.735, 15.773], [1.271, 5.911, 15.79]]}, "structure_after_r2SCAN": {"cell_angstrom": [10.5, 10.5, 30.0], "elements": "Si O O Si Si Si Si O O Si Si O Si O O O O O O Si O O Si O O O O Si O Si O Si O O O O O O Si O O O Si O Si O Si Si O Si O Si Si O O Si O O O O O O O Si O Si O O O O O O O O O Hf Hf Hf O O O Hf O Hf O Hf O Hf Hf Hf O O O Hf O O Hf Hf O O Hf Hf O O O Hf O O Hf O O Hf O O O O O Hf Hf O O Hf O O Hf O O Hf Hf O O O O O O O O O O O Hf O O O O C O C O O O O Al Al O O O O O O O C C O O C C", "tags": "00011000001101010111011001100101111101110100111110001101111001001010101012121222221222212211211211212121112211121121212211221222211121121121112211111111111111111111111", "positions_angstrom": [[0.76, 0.581, 5.97], [4.452, 4.374, 8.136], [8.65, 3.185, 6.859], [3.747, 3.627, 12.317], [9.978, 5.3, 10.316], [4.683, 7.5, 6.67], [5.706, 1.906, 6.063], [0.191, 9.733, 6.677], [2.17, 0.05, 5.318], [8.631, 1.666, 6.27], [6.203, 7.269, 10.632], [4.599, 7.571, 10.405], [9.533, 9.768, 7.82], [8.833, 5.437, 11.449], [4.379, 6.017, 6.057], [0.757, 2.256, 12.717], [1.183, 1.844, 6.896], [2.563, 10.218, 11.733], [5.125, 10.43, 11.782], [7.854, 1.556, 12.693], [5.341, 3.475, 5.798], [5.917, 10.29, 9.318], [8.637, 4.564, 12.813], [3.704, 10.429, 7.573], [3.813, 7.754, 8.026], [9.309, -0.082, 16.383], [10.342, 6.822, 9.825], [9.352, 4.511, 7.463], [2.787, 3.875, 6.159], [0.87, 3.878, 12.55], [4.206, 8.718, 5.679], [0.188, 1.3, 13.883], [10.301, 9.558, 9.234], [7.6, 5.138, 13.871], [9.114, 1.068, 13.623], [0.674, 4.459, 11.052], [7.197, 1.58, 5.52], [7.606, 0.69, 11.333], [3.257, 4.323, 9.268], [6.218, 6.236, 11.813], [8.646, 0.603, 7.513], [3.822, 3.906, 10.711], [1.56, 3.396, 7.107], [2.054, 3.38, 8.652], [3.314, 7.331, 9.467], [2.375, 4.261, 12.967], [0.456, 8.317, 10.052], [3.78, 0.738, 11.435], [2.056, 8.273, 9.816], [7.62, 7.162, 7.818], [9.89, 1.242, 5.277], [4.726, 0.668, 8.603], [6.432, 10.158, 10.863], [3.638, 2.005, 12.41], [8.622, 8.436, 7.815], [1.513, 9.318, 12.508], [6.941, 8.656, 11.074], [3.831, 1.191, 9.86], [4.946, 4.186, 13.175], [9.582, 4.357, 9.059], [0.354, 4.46, 6.828], [0.305, 8.784, 11.594], [4.675, 0.869, 5.343], [4.265, 4.461, 6.512], [0.805, 10.28, 13.684], [3.661, 10.243, 5.948], [2.713, 5.836, 9.447], [8.454, 5.859, 7.234], [10.161, 4.472, 13.477], [5.608, 1.663, 7.68], [7.016, 6.793, 9.289], [6.298, 7.531, 6.931], [5.563, 8.278, 20.924], [6.805, 1.265, 24.51], [1.146, 6.641, 19.421], [5.367, 1.264, 22.984], [5.544, 3.836, 17.331], [10.622, 4.759, 22.98], [6.479, 10.013, 22.698], [9.25, 4.758, 24.448], [3.953, 6.519, 22.505], [10.617, 1.263, 22.981], [7.578, 0.653, 19.575], [5.364, 8.265, 22.99], [3.951, 10.017, 22.502], [7.952, 10.012, 24.082], [9.211, 3.004, 22.497], [9.842, 6.61, 20.254], [7.955, 6.511, 24.083], [7.955, 3.008, 24.08], [8.048, 5.384, 20.11], [3.939, 7.488, 16.193], [3.994, 8.269, 24.462], [6.129, 6.446, 20.184], [10.49, 4.75, 20.878], [9.205, 6.514, 22.498], [0.568, 0.665, 17.153], [3.503, 9.361, 16.9], [1.553, 8.264, 24.509], [2.542, 4.344, 20.413], [2.702, 6.514, 24.087], [4.519, 9.813, 20.264], [6.488, 3.012, 22.689], [10.488, 1.136, 20.896], [5.353, 4.714, 20.89], [4.098, 2.948, 20.342], [1.238, 3.011, 22.689], [6.81, 4.76, 24.51], [1.409, 10.251, 20.073], [5.104, 1.204, 20.813], [0.556, 2.276, 18.41], [2.704, 3.011, 24.084], [8.103, 7.967, 20.058], [10.518, 8.492, 20.909], [1.231, 6.513, 22.696], [4.357, 6.542, 19.299], [1.229, 10.014, 22.696], [2.784, 6.398, 20.414], [2.7, 10.015, 24.086], [9.246, 8.263, 24.453], [5.909, 2.646, 15.946], [8.862, 9.797, 20.334], [3.995, 1.264, 24.459], [3.96, 3.01, 22.501], [0.852, 2.96, 20.186], [6.48, 6.514, 22.699], [1.558, 4.761, 24.51], [10.616, 8.264, 22.982], [5.371, 4.761, 22.986], [5.187, 6.703, 14.529], [4.112, 3.165, 18.398], [2.283, 0.02, 18.287], [9.201, 10.014, 22.496], [6.758, 5.269, 18.389], [6.938, 0.65, 17.472], [6.806, 8.263, 24.512], [10.236, 10.047, 18.884], [1.53, 9.449, 16.236], [1.553, 1.267, 24.511], [2.453, 1.618, 20.436], [6.192, 0.768, 15.462], [1.884, 8.156, 13.568], [3.999, 4.762, 24.454], [9.245, 1.258, 24.455], [4.792, 9.5, 18.4], [7.958, 4.914, 18.878], [7.562, 9.643, 15.276], [8.638, 6.921, 17.008], [8.178, 3.083, 12.296], [1.885, 4.742, 15.947], [4.824, 5.468, 16.341], [8.846, 4.384, 18.259], [5.989, 5.539, 13.341], [0.818, 8.709, 14.841], [0.596, 1.655, 15.408], [9.536, 8.66, 15.034], [0.77, 6.746, 15.605], [9.451, 7.101, 17.84], [4.412, -0.012, 15.67], [7.83, 6.747, 16.209], [2.77, 8.768, 20.435], [8.795, 9.588, 15.552], [7.074, 1.302, 18.538], [6.591, 1.336, 13.658], [6.746, 2.526, 18.678], [4.667, 6.55, 15.668], [1.346, 5.735, 15.75]]}, "run_times": ["melt and quench of 2 cells with the learned potential PET-MAD, 64 runs (167 atoms): 2,160 to 5,905 s each on 4 vCPUs (AMD EPYC, Intel Xeon).", "r²SCAN relaxation, 125 runs (167 atoms): 148 to 845 s each on 16 vCPUs (AMD EPYC, Intel Xeon).", "HSE06 single point, 4 runs (167 atoms): 375 to 515 s each on 16 vCPUs (AMD EPYC)."]}